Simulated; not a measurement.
{"formula": "Cu3AsSe4", "space_group": "I-42m", "property": "orbital make-up of the electronic states", "method": {"name": "r²SCAN, with Löwdin's projections of the states", "program": "our DFT code", "known_error": "In our tests on 61 crystals, our DFT code and VASP agreed within 0.05 eV on a centre and 1 point on a share nine times in ten, but another choice of orbitals often changes a share by 10 to 60% of itself, and typically moves a centre by 0.1 eV, or by 0.3 for an early metal's d and 0.7 for a metal's p."}, "notes": ["Our DFT code projects the states on free atoms' orbitals, made orthogonal by Löwdin's method, and our own script averages over energy, so counts and shares are approximate.", "A shell's centre is the mean energy of the middle 80% of its filled states, over all its element's atoms, and its marks are the means around their 10% and 90% points. Its count includes its share of the bonds, so a formally empty shell has one too.", "Energies are from the Fermi level, and states are counted down to −12 eV, or −17 for As 4s, As 4p and Se 4p. A shell may have gaps between its marks, so its centre is a mean and needn't be a level. Weight in a distant band can pull a mark far out, and the centre too.", "Densities of states are of both spins, and are converged to about 5%, except beside narrow peaks and in dips. Those at the Fermi level are averaged over about 0.1 eV, so beside a steep edge they take in its tail.", "The rest of the states lies in shells that aren't named, such as most elements' outer s, or in no orbital, as between the atoms. Most metals' empty p shells aren't projected on, so their neighbours' counts and shares take in part of that weight.", "These states are calculated without spin–orbit coupling, which would split Se 4p.", "The remaining notes are on the crystal's structure and ground state.", "r²SCAN puts Cu's and Ag's filled d levels too high, so such a compound's gap is typically 0.6 to 1.1 eV too narrow, and can close."], "caution": "The crystal's structure or ground state is in some doubt; see the notes after the results.", "values": {"filled_shells": {"Cu 3d": {"electrons_per_atom": 9.7, "centre_eV": -2.41, "lower_mark_eV": -4.0, "upper_mark_eV": -1.2}, "As 4s": {"electrons_per_atom": 1.7, "centre_eV": -12.29, "lower_mark_eV": -15.5, "upper_mark_eV": -6.1}, "As 4p": {"electrons_per_atom": 2.8, "centre_eV": null, "lower_mark_eV": null, "upper_mark_eV": -1.9}, "Se 4p": {"electrons_per_atom": 4.6, "centre_eV": -3.9, "lower_mark_eV": -6.1, "upper_mark_eV": -0.8}}, "states_at_the_fermi_level_per_eV_per_atom": 0.23, "mean_states_per_eV_per_atom_in_ranges_from_the_fermi_level": {"−1.5 to 0 eV": 0.71, "−0.3 to 0 eV": 0.3, "0 to 0.3 eV": 0.23, "0 to 1.5 eV": 0.17}, "shares_at_the_fermi_level_percent": {"Se 4p": 58, "Cu 3d": 30, "As 4s": 6, "As 4p": 1, "the rest": 4}, "states_at_the_fermi_level_per_eV_per_atom_of_its_element": {"Cu 3d": 0.19, "As 4s": 0.11, "As 4p": 0.027, "Se 4p": 0.27}}, "structure": {"cell": {"a": 5.567, "c": 11.045}, "sites": [["Cu", "2a", 0, 0, 0], ["Cu", "4d", 0, 0.5, 0.25], ["As", "2b", 0, 0, 0.5], ["Se", "8i", 0.2463, 0.2463, 0.1289]], "relaxed_in": "r²SCAN", "starting_structure": "a calculated one from the Materials Project"}, "ground_state": {"method": "r²SCAN", "program": "our DFT code", "energy_above_hull_meV_per_atom": 0, "magnetic_order": "none"}, "notes_on_the_results": {"notes": ["Part of As 4p lies far down, among the s bands, which pull its lower mark down to −12.8 eV, and can pull its centre too, which comes out at −5.69 eV, so neither is given as a value.", "Within 1.5 eV of the Fermi level the density of states, per eV and atom and averaged over about 0.1 eV, is highest (1.15) at −1.35 eV. It stays above half of that from −2.78 to −0.33 eV. Unaveraged, it is under 0.002, as in a gap or a very light band, from about +0.78 to +1.23 eV.", "The remaining notes are on the crystal's structure and ground state.", "Learned potentials relaxed some other structures of this formula and put them higher, and DFT didn't calculate them, so one may still be lower."]}, "run_times": {"this_property": ["Our DFT code, r²SCAN single point with density of states (8 atoms, 7×7×7 k-mesh, 13×13×13 k-mesh for the density of states): 32 s on 16 vCPUs (Intel Xeon)."]}}